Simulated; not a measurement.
{"formula": "Sr2MgSi2O7", "space_group": "P-42_1m", "property": "relaxed structure and ground state", "method": {"name": "PBE", "program": "VASP 6.6.1", "in_general": "The crystal is relaxed with density functional theory in VASP, a plane-wave PAW code, using PBE, a GGA functional, with spin. DFT starts from a learned potential's guess (PET-MAD or PET-OMat) where that lies near the starting structure, and from the starting structure too where the guess goes far. A few collinear magnetic orders are tried wherever a moment survives, and the relaxation keeps the starting symmetry unless such an order lowers it. All this is at 0 K, for perfectly ordered crystals, without zero-point energy, spin–orbit coupling, a Hubbard U or long-range dispersion forces. VASP gives the energies, forces and stresses, and our own optimiser moves the atoms and the cell, with the stress corrected for the finite cutoff."}, "values": {"volume_Å3_per_atom": 14.24, "density_g_per_cm3": 3.57, "formation_energy_eV_per_atom": -2.98, "band_gap_eV": 4.52, "least_direct_gap_eV": 4.79, "magnetic_order": "none"}, "structure": {"cell": {"a": 8.09, "c": 5.221}, "sites": [["Sr", "4e", 0.1663, 0.6663, 0.4921], ["Mg", "2a", 0, 0, 0], ["Si", "4e", 0.3613, 0.8613, 0.0568], ["O", "2c", 0, 0.5, 0.8342], ["O", "4e", 0.36, 0.86, 0.7468], ["O", "8f", 0.0796, 0.1898, 0.8011]], "relaxed_in": "PBE", "starting_structure": "a measured one from the Crystallography Open Database", "before_relaxation": {"space_group": "P-42_1m", "cell": {"a": 8.011, "c": 5.164}, "sites": [["Sr", "4e", 0.1659, 0.6659, 0.4926], ["Mg", "2a", 0, 0, 0], ["Si", "4e", 0.3647, 0.8647, 0.0542], ["O", "2c", 0, 0.5, 0.842], ["O", "4e", 0.3616, 0.8616, 0.7494], ["O", "8f", 0.0788, 0.1947, 0.8111]]}}, "measured": ["Measured at 293 K: a = 8.011 Å and c = 5.164 Å (Endo et al., Inorganic Chemistry, 2010; COD 4317123). The relaxed volume is 3.1% larger. In the measured cell, the relaxed fractional coordinates put every atom within 0.07 Å of its measured place."], "notes_on_the_results": {"notes": ["Relaxed Sr₂MgSi₂O₇: space group P-42_1m, 24 atoms in the primitive cell, 14.24 Å³ per atom, 3.57 g/cm³", "Neighbours: Sr has 8 O at 2.57 to 2.81 Å. Mg has 4 O at 1.96 Å [MgO₄ tetrahedron, angles 106 to 116°]. Si has 4 O (1 at 1.62, 2 at 1.64 and 1 at 1.69 Å) [SiO₄ tetrahedron, angles 102 to 117°]. O1 has 2 Si at 1.69 Å (141° apart) and 2 Sr at 2.61 Å. O2 has 1 Si at 1.62 Å and 3 Sr (1 at 2.58 and 2 at 2.78 Å). O3 has 1 Si at 1.64 Å, 1 Mg at 1.96 Å and 2 Sr at 2.57 and 2.81 Å. The shortest Mg–Si distance is 3.14 Å, Si–Si 3.17 Å, Sr–Si 3.18 Å, Sr–Sr 3.81 Å and Sr–Mg 3.96 Å.", "Formation energy: −2.980 eV per atom, from fcc Sr (space group Fm-3m), hcp Mg (space group P6_3/mmc), Si (space group Fd-3m) and O₂ molecules.", "Magnetism: no moments survive from a start with parallel spins.", "Band gap (PBE): 4.52 eV, indirect, from Z to Γ. The least direct gap is 4.79 eV, at Γ."]}, "run_times": {"this_calculation": ["VASP, PBE single point, 2 runs (24 atoms): 85 s (54 k-points) and 97 s (16 k-points, spin-polarised, light settings) on 32 vCPUs (AMD EPYC).", "The learned potential PET-OMat, finite-difference Hessian to precondition DFT's relaxation (24 atoms): 9 s on 4 vCPUs (Intel Xeon).", "VASP, PBE relaxation (24 atoms, 16 k-points, 3 steps): 2.0 min on 32 vCPUs (AMD EPYC).", "VASP, PBE single point with band energies (24 atoms, 24 k-points, bands at 45 k-points): 4.5 min on 32 vCPUs (AMD EPYC).", "Together these used 5.1 vCPU-hours."]}}